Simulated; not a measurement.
{"formula": "Ti2VMo2", "space_group": "R-3m", "property": "magnetic ground state among collinear orders", "method": {"name": "r²SCAN", "program": "dft", "known_error": "On metals with no moment on V to Ni or in an f shell in our tests, it told rightly whether a magnet has a net moment or is an antiferromagnet in 4 of 7, gave moments to 7 of 18 that have no magnetic order, and made weak magnets' moments several times too large. Its competing phases and elements may have used any of our builds. Put on one zero, their energies agreed within 0.13 meV per atom in nine of ten, but about one magnetic run in fifty ended in another state."}, "notes": ["The moments are spins alone, and a site's is that within a sphere whose radius is about 0.4 of its atom's shortest bond.", "The polarisation is averaged over about 0.1 eV.", "Moments that are too large can reverse the polarisation's sign, as they do in iron.", "In our tests r²SCAN made most magnetic metals' net moments too large, a few by over half. A weak moment can be several times too large, and even a large one may not be real."], "caution": "Some of these results are doubtful; see the notes after them.", "values": {"magnetic_order": "ferrimagnetic", "kind_of_order_is_decided_in_this_method": false, "net_moment_μB_per_formula_unit": 0.62, "magnetisation_T": 0.094, "site_moments_μB": {"Ti": 0.3, "V": -0.29, "Mo": 0.05}, "spin_polarisation_at_fermi_level_percent": 0, "list_of_orders": [{"order": "the ground state's order (spins opposed in all of the Ti–V pairs at 2.83 Å)", "energy_meV_per_magnetic_atom": 0}, {"order": "no moments", "energy_meV_per_magnetic_atom": 3.0}]}, "structure": {"cell": {"a": 4.422, "c": 13.645}, "sites": [["Ti", "6c", 0, 0, 0.2076], ["V", "3a", 0, 0, 0], ["Mo", "6c", 0, 0, 0.4047]], "relaxed_in": "r²SCAN", "starting_structure": "a calculated one from the Alexandria database"}, "ground_state": {"method": "r²SCAN", "program": "dft", "energy_above_hull_meV_per_atom": 41}, "notes_on_the_results": {"notes": ["By their coarse meshes of k-points, the list's energies can be several meV off.", "The magnetic order is undecided, since the lowest states are too close to rank with confidence. One of them has no moments, and the values are for another. Spins are parallel out to 2.79 Å, and opposed in all of the Ti–V pairs at 2.83 Å and in all at 3.08 Å. DFT often gives a metal weak moments that the real one lacks, so this one's may not be real.", "This is the lowest state found from ten collinear starts. The list's distances and energies, per Ti or V atom, are from rougher runs with fewer k-points, on the structure relaxed from parallel spins. Some spins of a parallel start turned over by themselves, so there is no relaxed parallel state to compare with."]}}